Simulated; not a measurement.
{"material": "amorphous Al₀.₈Hf₀.₂O₁.₆ on monolayer WSe₂", "family": "amorphous insulators on monolayer channels", "design": {"channel": "WSe2", "host": "Al", "guest": "Hf", "share": 0.2, "nitrogen": 0}, "what": "band alignment of amorphous Al₀.₈Hf₀.₂O₁.₆ and monolayer WSe₂, as the mean of 12 stacks", "method": "A stack is periodic, with one perfect trigonal prismatic sheet of 12 formula units between the two faces of a film of the insulator. The film was melted and quenched alone by the learned potential PET-MAD, with every mass set to 25 u, and four hydrogens on each face, which extra anions balance (two H₂O in an oxide). Restraints kept it within 21 Å, the anions apart, and each hydrogen on an anion near its face. That potential, with D3's dispersion, laid the sheet on the film and set the stack's height. Then r²SCAN+rVV10 relaxed its atoms for up to about eight steps at Γ, and r²SCAN at one other k-point lined up the sheet and the film's middle by the potentials at their atoms. The insulator's edges are medians over 6 cells of the glass alone, which PET-MAD quenched and r²SCAN relaxed. They are from PBE0 with 1/ε∞ of exact exchange, in one snapshot of PET-MAD's zero-point and 300 K vibrations. The sheet is cut from the 2H crystal, as r²SCAN+rVV10 relaxes that. Its edges are the free sheet's in HSE06, each moved as spin–orbit coupling moves r²SCAN's. The code is our DFT code, but for the crystal, the spin–orbit shifts and the glass's ε∞, which are VASP's. VASP is version 6.6.1, in our patched build r9 for the channel, and our patched build r10 for the permittivity. Stacks and cells of the glass are tested by their structures, with limits of our own, and those that fail are left out of the means. A stack fails if its film flew apart in the melt, if its film is polarised, if it holds a molecule of N₂, or if it partly crystallised. A cell of the glass fails for either of the last two reasons, and also counts as partly crystallised if neighbouring cations' bond-order vectors q₆ overlap by over 0.5 on average. One with a bond between two anions is also run in r²SCAN on 2×2×2 k-points, and fails unless it has a gap of at least 0.5 eV there. Any that fail several tests are counted under only one. The method's own check against measurements was made without these tests. A film counts as polarised if its ions' formal charges, such as −2 for O, add up to a dipole of over 15 e Å, or if its potential varies by over 1 eV with depth. That potential is r²SCAN's at the atoms, less the bulk glass's, averaged over each of six layers 3 Å deep, and without the part that the two surfaces share in the median of this design's films. PET-MAD gives forces in two ways, as the gradient of its energy and by a quicker direct prediction, which needn't agree with it. The glass alone was quenched with the gradient. The stacks, and the glasses in the method's own check against measurements, were quenched with the direct forces. The optical permittivity is from r²SCAN in VASP.", "check_against_measurements": {"summary": "This method failed its check, against 20 barriers for holes by photoemission on MoS₂ and WS₂ of one or more layers. A change of insulator was 1.31 eV off (root mean square), where 0.5 was allowed and predicting no change gives 1.28. The values were 1.0 eV off, and the worst, one each of TiO₂ and ZnO, 2.5 eV. Three changes of channel on silica were 0.95 eV off, against 0.57. Six conduction edges by internal photoemission were from 0.4 eV too low to 1.4 eV too high. These figures are from before hydrogen was tethered to the anions in the melt. The channel's gap, which the barrier for electrons subtracts, is unchecked, as are the density, the permittivity and the bonds.", "properties": {}}, "caveats": ["A stack has a gap if r²SCAN gives it over 0.3 eV at its one k-point. The others are averaged in, and the mean is unsound if they are the majority.", "By our own rule, a cell is partly crystallised if its cations' strongest Bragg peak is over half a perfect crystal's. Glassy ones have 0.15 to 0.4 of it, and some lie between.", "The hybrid's gaps of these glasses can miss those of real films by about 2 eV either way. Silica's is 9.9 eV against a measured 8.9 (Afanas'ev and Stesmans, 2000).", "The quick quench leaves defects in some films, such as molecules of water, or silicon with under four anions."], "caution": "Some of these results are doubtful; see the notes after them.", "percent_of_stacks_with_a_gap": 100.0, "channel_gap_ev": 1.763, "values": {"electron_barrier_ev": 1.644, "hole_barrier_ev": 3.631, "insulator_gap_ev": 7.037, "density_g_cm3": 4.668, "optical_permittivity": 3.088}, "standard_errors_of_sampling": {"electron_barrier_ev": 0.087, "hole_barrier_ev": 0.091, "insulator_gap_ev": 0.037, "density_g_cm3": 0.026, "optical_permittivity": 0.014}, "standard_deviation_between_stacks_ev": 0.288, "with_the_glass_edges_from": {"r2scan": {"electron_barrier_ev": 0.92, "hole_barrier_ev": 1.996}, "hse06": {"electron_barrier_ev": 1.166, "hole_barrier_ev": 2.825}, "dielectric_dependent_pbe0_at_rest": {"electron_barrier_ev": 1.751, "hole_barrier_ev": 3.735}}, "tests_of_the_structures": {"stacks": {"calculated": 16, "passed": 12, "polarised": 4}, "cells_of_the_glass": {"calculated": 6, "passed": 6}}, "estimate_for_four_sheets": {"how": "No such stack was calculated. Four free sheets' edges are placed by the potentials at their outermost sheet's atoms, in the monolayer's line-up. They are from a 6×6 k-mesh, which can widen the gap by about 0.1 eV.", "electron_barrier_ev": 1.76, "hole_barrier_ev": 3.688, "channel_gap_ev": 1.59}, "definitions": "The barrier for holes is the channel's valence edge less the insulator's, and that for electrons is the insulator's conduction edge less the channel's. By our own rule, the glass's valence edge passes over one filled level for every 20 anions, which in oxides usually puts it 0.2 to 0.7 eV under the highest, and with nitrogen can put it further. Its conduction edge passes over up to as many empty levels that are spread over fewer than ten atoms.", "notes_on_the_results": {"caveats": ["The barriers rest on the dipoles of the film's faces, which the potential and the assumed amount of hydrogen set, and the standard errors leave that out. The potential feels no long-range field, and nothing keeps a film unpolarised. So a stack's barriers are for the film's middle, between faces whose own can differ by up to 1 eV in the stacks that count. An insulator that is grown on a sheet may meet it quite differently, and its screening of the sheet's gap isn't included."]}, "run_times": ["r²SCAN and HSE06 on the channel in our DFT code, 2 runs (3 to 12 atoms): 24 to 45 s each on 16 vCPUs (AMD EPYC, Intel Xeon).", "melt and quench of the film with PET-MAD, 16 runs (155 atoms): 2,540 to 5,944 s each on 4 vCPUs (AMD EPYC).", "relaxation of the sheet on the film with PET-MAD and D3, 16 runs (191 atoms): 163 to 2,633 s each on 4 vCPUs (AMD EPYC, Intel Xeon).", "r²SCAN+rVV10 relaxation of the stack in our DFT code, 16 runs (191 atoms): 76 to 162 s each on 16 vCPUs (AMD EPYC, Intel Xeon).", "melt, quench and vibrations of the glass with PET-MAD, on its energy's gradient, 6 runs (117 atoms): 4,605 to 6,360 s each on 4 vCPUs (AMD EPYC).", "r²SCAN relaxation of the glass in our DFT code, 6 runs (117 atoms): 74 to 332 s each on 16 vCPUs (AMD EPYC).", "levels of the glass in our DFT code, once with HSE06 and twice with dielectric-dependent PBE0, 6 runs (117 atoms): 200 to 386 s each on 16 vCPUs (AMD EPYC)."]}